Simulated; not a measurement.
{"formula": "Cu2HgSiSe2S2", "space_group": "Fmm2", "property": "surface energy and band edges", "of": {"face": "(1 1 3)", "terminations": ["half a plane of Se, with Cu at 0.34 Å beneath it as cut", "half a plane of Se, with Si at 0.61 Å beneath it as cut"]}, "method": {"name": "r²SCAN on a slab, with HSE06 for the band edges that are marked so", "program": "dft", "known_error": "We haven't tested such a face's values against measurement."}, "notes": ["The cut leaves half of one plane on each side, and a face that ends in a whole plane can have very different values.", "The slab's two sides differ, so its energy and stress are their means, and any pair of numbers is in the order of the terminations.", "The slab is bare and stoichiometric. A learned potential (PET-OMat) chose its cut and starting positions, from which r²SCAN relaxed it, with its middle held. A reconstruction may have been missed.", "The values leave out spin–orbit coupling.", "The remaining notes are on the crystal's structure and ground state.", "r²SCAN puts Cu's and Ag's filled d levels too high, so such a compound's gap is typically 0.6 to 1.1 eV too narrow, and can close."], "caution": "Some of these results are doubtful; see the notes after them.", "structure": {"cell": {"a": 7.92, "b": 7.962, "c": 10.574}, "sites": [["Cu", "8b", 0.25, 0.25, 0], ["Hg", "4a", 0, 0, 0.2376], ["Si", "4a", 0, 0, 0.7272], ["Se", "8c", 0, 0.2195, 0.8681], ["S", "8d", 0.2167, 0, 0.6043]], "relaxed_in": "r²SCAN", "starting_structure": "a calculated one from the Open Quantum Materials Database", "slab": {"atoms": 96, "thickness_A": 17.9, "surface_cell": {"a": 5.62, "b": 19.89, "gamma": 89.7}}}, "values": {"mean_surface_energy_J_per_m2": 0.44, "ionisation_energy_eV": null, "electron_affinity_eV": null, "mean_tensile_surface_stress_averaged_over_directions_N_per_m": 0.5, "outer_atoms_move_out_from_slab_middle_A": [{"Se": -0.13}, {"Se": -0.05}]}, "ground_state": {"method": "r²SCAN", "program": "dft", "energy_above_hull_meV_per_atom": 23, "magnetic_order": "none"}, "notes_on_the_results": {"notes": ["Once relaxed, the slab seems to have an electric field inside, which tilts its levels from one face to the other. So its levels are unreliable, and aren't given as values.", "Relaxing forms new Se–Se bonds of 2.48 Å.", "It moves Hg atoms by up to 1.5 Å, so the values are of a face that has rearranged, and may no longer end as it was cut.", "The cut breaks 3.6 Cu–Se (2.43 Å), 2.7 Si–Se (2.30 Å), 1.8 Cu–S (2.29 Å), 1.8 Hg–S (2.65 Å) and 0.9 Hg–Se (2.63 Å) bonds per nm², for the two new faces together.", "Another cut of this face, which the learned potential puts about as low or lower, wasn't calculated to the end or failed a check."]}, "run_times": {"this_property": ["The learned potential PET-OMat, first guess at the structure, which DFT may not use (8 atoms): 13 s on 4 vCPUs (AMD EPYC).", "The learned potential PET-OMat, screening and relaxations of candidate slabs, 4 runs (at most 128 atoms): from 68 s (1 face) to 6.9 min (13 faces) on 16 vCPUs, summing to 11 min.", "r²SCAN single point, 26 runs: from 26 s (32 atoms, 25 k-points, cell with vacuum) to 10 min (80 atoms, 54 k-points, cell with vacuum) on 16 vCPUs (AMD EPYC), summing to 69 min.", "r²SCAN single point, 7 runs: from 33 s (8 atoms, 175 k-points) to 87 s (16 atoms, 132 k-points) on 4 vCPUs (AMD EPYC), summing to 6.3 min.", "r²SCAN relaxation in a fixed cell, 6 runs (cell with vacuum): from 44 s (32 atoms, 12 k-points, 5 steps) to 6.7 min (96 atoms, 8 k-points, 9 steps) on 16 vCPUs (AMD EPYC), summing to 20 min.", "r²SCAN single point with band energies, 3 runs (cell with vacuum): from 1.9 min (48 atoms, 20 k-points, bands at 16 k-points) to 8.2 min (80 atoms, 15 k-points, bands at 17 k-points) on 16 vCPUs (AMD EPYC), summing to 16 min.", "r²SCAN single point with band energies (8 atoms, 5×5×5 k-mesh, bands at 1 k-point): 21 s on 4 vCPUs (AMD EPYC).", "HSE06 single point with band energies (8 atoms, 5×5×5 k-mesh, bands at 2 k-points): 48 s on 16 vCPUs (AMD EPYC).", "HSE06 single point, 3 runs (cell with vacuum): from 16 min (32 atoms, 9 k-points) to 1.8 h (48 atoms, 6 k-points) on 16 vCPUs (AMD EPYC), summing to 3.3 h.", "Together these used 85 vCPU-hours.", "These runs were for 7 cuts of its faces together."]}}